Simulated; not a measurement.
{"formula": "AgC4O2Br2", "space_group": "P2_1/c", "property": "Bader charges", "method": {"name": "r²SCAN+rVV10, with Bader's analysis of the density", "program": "our DFT code", "known_error": "In our tests on over 100 crystals, our DFT code's and VASP's mean charges of an element differed by 0.01 e in the median, and by about 0.3 e at most, in perchlorates, where our DFT code's match a calculation with all the electrons."}, "notes": ["Sites are numbered by element in the order of the structure's list, and are given only where an element's atoms differ by 0.05 e or more.", "A Bader charge is not an oxidation state: in a salt it's usually smaller, and in an alloy it also counts how the atoms share the space.", "Our own script averages the atoms' charges, and gives any maximum of the density on a bond between two like atoms of a non-metal or metalloid to those atoms.", "The remaining notes are on the crystal's structure and ground state.", "r²SCAN+rVV10 puts Cu's and Ag's filled d levels too high, so such a compound's gap is typically 0.8 to 1.5 eV too narrow, and can close."], "values": {"mean_charges_e": {"Ag": 0.66, "C": 0.45, "O": -1.22, "Br": -0.01}, "charges_of_unlike_sites_e": {"C1": 1.77, "C2": -0.03, "C3": 0.06, "C4": -0.02}, "mean_basin_volumes_Å3": {"Ag": 20.3, "C": 8.4, "O": 15.0, "Br": 31.3}}, "structure": {"cell": {"a": 9.758, "b": 5.659, "c": 12.52, "beta": 122.03}, "sites": [["Ag", "4e", 0.0778, 0.216, 0.5061], ["C", "4e", 0.2442, 0.7344, -0.0001], ["C", "4e", 0.3408, 0.0314, 0.905], ["C", "4e", 0.378, 0.6322, 0.4998], ["C", "4e", 0.4606, 0.1656, 0.9055], ["O", "4e", 0.1545, 0.6451, 0.5239], ["O", "4e", 0.234, 0.5186, 0.9763], ["Br", "4e", 0.1234, 0.0562, 0.7711], ["Br", "4e", 0.4049, 0.1066, 0.2792]], "relaxed_in": "r²SCAN+rVV10", "starting_structure": "a calculated one from the Materials Cloud three-dimensional crystals database, as copied in the data set Massive Atomic Diversity"}, "ground_state": {"method": "r²SCAN+rVV10", "program": "our DFT code", "energy_above_hull_meV_per_atom": 336, "magnetic_order": "none"}, "run_times": {"this_property": ["Our DFT code, r²SCAN+rVV10 single point with Bader charges (36 atoms, 72 k-points): 28 s on 16 vCPUs (AMD EPYC)."]}}